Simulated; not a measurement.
{"formula": "Zr4Nb2Ga3C3", "space_group": "C2/c", "property": "plasma frequency and Fermi velocity", "method": {"name": "r²SCAN", "program": "The DFT code and BoltzTraP2 26.3.1", "known_error": "In our tests on 28 metals, its plasma frequencies missed the measured ones by 13% in the median and were mostly too high, most of all in the magnets Fe and FeSn, at 1.7 and 2.6 times the measured."}, "notes": ["BoltzTraP2 interpolated the bands from 8807 irreducible k-points. The sums over the Fermi surface are at 300 K, without spin–orbit coupling. The plasma frequency is Drude's, unscreened. All electrons are taken to have one mean free path λ, which isn't calculated. Correlations that make electrons heavier are left out."], "values": {"plasma_frequency_eV": 2.44, "rms_fermi_velocity_1e5_m_per_s": 3.25, "resistivity_times_mean_free_path_1e-16_ohm_m2": 30.3, "lowest_plasma_frequency_eV": 1.8, "highest_plasma_frequency_eV": 2.75, "resistivity_times_mean_free_path_along_best_axis_1e-16_ohm_m2": 25.9, "resistivity_times_mean_free_path_along_worst_axis_1e-16_ohm_m2": 38.6}, "structure": {"cell": {"a": 9.804, "b": 5.667, "c": 14.183, "beta": 103.34}, "sites": [["Zr", "8f", 0.1152, 0.0792, 0.0952], ["Zr", "8f", 0.2161, 0.0856, 0.4048], ["Nb", "8f", 0.0584, 0.4148, 0.9189], ["Ga", "4e", 0, 0.8696, 0.25], ["Ga", "8f", 0.1437, 0.4388, 0.2487], ["C", "4c", 0.25, 0.25, 0], ["C", "8f", 0.0822, 0.2533, 0.5001]], "relaxed_in": "r²SCAN", "starting_structure": "a calculated one from the Open Quantum Materials Database"}, "ground_state": {"method": "r²SCAN", "program": "dft", "energy_above_hull_meV_per_atom": 1, "magnetic_order": "none"}, "notes_on_the_results": {"notes": ["The plasma frequency is 2.75 eV at 5° from a, 2.66 along b and 1.80 at 5° from the normal to the ab plane, with a root mean square of 2.44. On their own k-mesh, these sums have 0.34 states per eV and atom at the Fermi level.", "The resistivity times λ is 25.9 × 10⁻¹⁶ Ω m² at 9° from a, 28.9 along b and 38.6 at 9° from the normal to the ab plane, with a harmonic mean of 30.3."]}, "run_times": {"this_property": ["r²SCAN single point with band energies, 22 runs (24 atoms, 120 k-points): from 34 s (bands at 57 k-points) to 3.8 min (bands at 979 k-points) on 16 vCPUs, summing to 42 min.", "BoltzTraP2, band interpolation and Boltzmann transport, 5 runs (24 atoms, 8 bands): from 2 s (57 irreducible k-points) to 43 s (2,913 irreducible k-points) on 4 vCPUs (Intel Xeon), summing to 57 s.", "BoltzTraP2, band interpolation and Boltzmann transport (24 atoms, 8 bands, 8,807 irreducible k-points): 3.3 min on 32 vCPUs (AMD EPYC).", "Together these used 13 vCPU-hours."]}}